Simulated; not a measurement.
{"material": "amorphous SiO₂/largely crystalline HfO₂ with an oxide layer of 75% Dy and 25% Ge", "family": "dipole layers between amorphous silica and largely crystalline hafnia", "design": {"dopant": "Ge", "codopant": "Dy", "share": 75}, "added_cations_1e14_per_cm2": {"Dy": 5.44, "Ge": 1.81}, "method": "Learned potentials made this structure. NEP89 quenched the two films, and PET-MAD relaxed them, and then, with every mass set to 25 u, melted the middle of the stack at 5000 K, held it at 3200 K for 4.5 ps, cooled it to 1400 K in 9 ps and then to 100 K, and relaxed it. r²SCAN in our DFT code at 500 eV (PAW, Γ point, dipole correction) then relaxed it for up to 12 steps, towards 0.12 eV/Å. Atoms tagged 0 stayed where the potentials put them, and those tagged 2 moved as one body. The undoped stacks' and crystalline oxides' values were calculated beforehand in our DFT code, with the same PAW files. A threshold shift is the vacuum step of a blank, which is the same stack with a layer of HfO₂, less this stack's. The learned potential is poor for open 4f shells, so it melted Y in place of Dy, and only the DFT relaxation tells the two apart. There Dy is trivalent, with its 4f electrons held in the core, so their levels are left out of the gap.", "check_against_measurements": "This method missed its check: for six elements, differences between mean shifts were 0.32 V off, where 0.25 was allowed and predicting no change gives 0.44. That supports a large change's direction, and not its size. The other quantities are unchecked. Measured with Dy alone, in other stacks: about −0.25 V from a 1 nm cap, of which an unknown share reached the interface (Van Elshocht et al., Journal of Vacuum Science and Technology B 27, 209, 2009). No measured shift was compared for Ge.", "limits": "There is no silicon channel, gate metal or fixed charge, and the layer was put at the interface by hand. The potentials have no explicit long-range electrostatics. PET-MAD's energies favour large dipoles more than r²SCAN's do, so it probably exaggerates differences between layers. The slab's free faces can set its gap. The melt's height is fixed by an assumed volume for each oxide, which the added thickness mostly repeats.", "note": "This is one small glass. Its step scatters from glass to glass by 0.6 to 1.2 V, depending on the layer, so only the mean of many is a prediction. A state's shares are as our DFT code divides it among the atoms, and another division would give other shares.", "caution": "Some of these results are doubtful; see the notes after them.", "zero_of_the_shifts": "The blank only adds HfO₂ to HfO₂, which should shift nothing, yet its vacuum step lies 0.26 ± 0.05 V from that of the stack with no layer, for an unknown cause. So the zero of these shifts is unsure by about that much, and those from the blank were mostly more negative than the measured ones.", "threshold_shift_of_all_cells_V": {"mean": -0.312, "standard_error": 0.073, "cells": 125, "mean_from_the_stack_with_no_layer": -0.043}, "r2SCAN": {"vacuum_step_hafnia_less_silica_eV": 0.849, "slab_gap_eV": 3.158, "highest_filled_state_shares": {"O": 0.95, "Si": 0.0, "Hf": 0.05, "Dy": 0.0, "Ge": 0.0}, "lowest_empty_state_shares": {"O": 0.7, "Si": 0.16, "Hf": 0.01, "Dy": 0.07, "Ge": 0.05}, "threshold_shift_V": -2.244, "largest_force_left_eV_per_angstrom": 0.09, "dopants": {"Dy": {"effective_coordination_number": 4.63, "oxygen_bond_angstrom": 2.218, "share_of_its_oxygens_on_Si": 0.24, "share_of_its_oxygens_on_Hf": 0.71}, "Ge": {"effective_coordination_number": 3.97, "oxygen_bond_angstrom": 1.739, "share_of_its_oxygens_on_Si": 0.5, "share_of_its_oxygens_on_Hf": 0.5}}, "Si_O_Si_bridges": 42, "oxygens_on_one_Si": 12, "O_O_bonds": 0}, "structure_from_the_learned_potentials": {"cell_angstrom": [10.5, 10.5, 29.0], "elements": "O O Si O Si O O O O O Si Si O O O O O O O Si O O Si O O O O O Si O O O O Si O Si O Si O O Si O O O Si O O O Si O Si Si Si Si Si O O O O O O O O O Si Si Si Si O Si O Si O O O Hf O O O O O O O Hf Hf O O O O O Hf Hf O O O O O O Hf Hf O O Hf O Hf O O Hf Hf O Hf Hf O O Hf O Hf O O Hf O O O O O O Hf O Hf O O Hf O O O Hf O Hf Hf O O Hf Hf O Dy Ge Dy O Dy O O O Dy O Dy O O O O O O Ge O O Dy", "tags": "111011001000011111000100110010101011101010011011010000000011000001111111212212121112222111212211112111111221122112221222212122221122111211222112111111111111111111111", "positions_angstrom": [[0.713, 5.719, 11.706], [10.192, 4.674, 9.424], [1.258, 0.685, 9.176], [2.556, 7.418, 8.608], [1.45, 9.991, 14.198], [6.293, 3.321, 15.752], [2.048, 0.667, 7.781], [3.734, 3.728, 5.848], [1.263, 9.634, 9.714], [0.396, 8.59, 7.564], [4.088, 7.032, 8.258], [5.14, 9.681, 6.729], [4.251, 5.845, 7.171], [2.797, 9.774, 15.059], [2.418, 8.748, 17.439], [5.943, 10.025, 12.418], [0.173, 7.304, 9.768], [0.17, 4.028, 14.754], [7.866, 5.01, 7.459], [4.957, 4.532, 6.532], [5.914, 10.472, 7.931], [8.219, 10.469, 9.222], [1.022, 4.642, 8.422], [4.654, 8.32, 7.468], [8.564, 1.904, 10.884], [6.35, 8.869, 10.062], [7.579, 8.41, 7.76], [7.849, 2.363, 8.198], [7.981, 2.326, 12.346], [9.134, 9.117, 5.687], [0.834, 0.931, 14.692], [1.551, 3.405, 7.51], [7.19, 4.245, 9.843], [1.189, 8.236, 8.912], [6.372, 2.061, 12.387], [10.148, 5.957, 10.452], [4.83, 7.794, 11.942], [7.139, 3.821, 8.278], [3.432, 5.633, 11.699], [9.204, 5.132, 5.316], [2.099, 4.835, 11.259], [6.347, 9.361, 5.654], [3.873, 10.435, 6.056], [2.15, 4.833, 9.603], [5.295, 9.162, 11.234], [7.524, 7.031, 5.572], [6.115, 5.605, 11.737], [10.321, 1.416, 8.996], [2.306, 0.413, 6.198], [2.1, 1.419, 10.365], [7.704, 5.474, 5.91], [7.001, 9.549, 8.754], [0.225, 5.644, 5.703], [2.143, 3.384, 5.968], [7.676, 8.526, 6.134], [5.615, 3.677, 7.749], [6.231, 4.824, 5.504], [2.024, 1.841, 5.464], [4.828, 6.564, 9.613], [4.003, 9.941, 10.641], [0.423, 7.21, 5.247], [0.58, 5.734, 7.297], [1.295, 9.807, 5.532], [1.266, 4.502, 5.139], [0.193, 8.676, 5.972], [4.783, 6.346, 11.225], [7.5, 4.973, 11.24], [8.725, 1.488, 9.32], [8.667, 6.121, 11.077], [5.475, 0.929, 13.097], [9.606, 4.42, 17.216], [3.589, 9.32, 16.431], [9.224, 6.944, 22.026], [9.713, 10.162, 17.697], [7.474, 9.697, 23.8], [5.727, 8.408, 23.42], [3.93, 0.493, 20.107], [2.229, 4.424, 21.837], [6.936, 8.428, 19.499], [3.978, 2.014, 23.859], [9.472, 7.226, 18.239], [6.846, 10.405, 17.811], [5.202, 4.984, 18.03], [9.23, 3.166, 23.425], [0.476, 0.58, 22.326], [5.732, 4.416, 21.84], [0.48, 2.014, 23.854], [4.291, 0.053, 17.305], [1.893, 0.57, 18.188], [7.596, 3.407, 19.44], [9.225, 8.409, 23.419], [8.079, 8.59, 17.774], [3.972, 9.698, 23.794], [7.476, 7.257, 23.847], [3.771, 3.159, 19.896], [4.709, 8.297, 16.018], [4.112, 5.728, 20.173], [6.992, 5.754, 20.046], [7.476, 5.825, 22.32], [7.955, 1.652, 18.646], [7.415, 0.568, 20.231], [2.722, 4.276, 15.415], [5.74, 10.086, 19.578], [1.937, 3.332, 18.116], [2.46, 9.465, 19.711], [3.973, 7.259, 23.846], [3.976, 4.454, 23.792], [2.363, 4.685, 19.678], [1.043, 4.586, 16.599], [0.472, 9.7, 23.791], [3.974, 5.827, 22.32], [5.88, 1.404, 16.461], [0.534, 5.328, 20.165], [7.48, 2.012, 23.861], [3.977, 0.58, 22.332], [0.478, 4.455, 23.788], [5.623, 6.908, 19.056], [5.73, 9.667, 21.842], [2.227, 6.947, 22.022], [5.73, 3.162, 23.427], [2.229, 1.694, 22.038], [1.285, 7.959, 19.687], [5.726, 6.941, 22.03], [6.754, 7.098, 17.339], [2.224, 9.67, 21.836], [9.228, 4.419, 21.837], [2.229, 3.166, 23.422], [5.729, 1.691, 22.045], [3.443, 1.87, 18.354], [8.065, 1.74, 16.543], [9.227, 1.695, 22.041], [7.478, 0.578, 22.333], [2.09, 5.831, 17.978], [4.34, 8.487, 19.451], [4.062, 2.418, 16.516], [2.225, 8.411, 23.416], [5.684, 2.046, 18.564], [5.67, 3.942, 19.756], [0.475, 5.829, 22.315], [7.481, 4.453, 23.795], [9.22, 9.67, 21.84], [0.945, 7.444, 17.839], [4.675, 4.447, 16.124], [0.477, 7.259, 23.842], [8.442, 3.899, 15.354], [0.232, 0.704, 18.722], [9.075, 5.068, 19.306], [0.684, 0.108, 20.265], [6.464, 7.372, 15.165], [0.722, 6.515, 15.964], [5.714, 0.678, 14.645], [9.871, 2.171, 18.897], [10.273, 6.65, 14.112], [5.273, 5.687, 14.831], [9.22, 0.227, 15.312], [1.806, 10.082, 12.592], [1.986, 3.491, 12.069], [8.376, 6.042, 14.645], [8.665, 1.776, 13.688], [3.89, 1.319, 12.764], [8.092, 3.968, 12.376], [2.901, 0.439, 11.559], [8.091, 8.934, 15.76], [0.229, 8.927, 14.342], [1.872, 2.828, 14.047]]}, "structure_after_r2SCAN": {"cell_angstrom": [10.5, 10.5, 29.0], "elements": "O O Si O Si O O O O O Si Si O O O O O O O Si O O Si O O O O O Si O O O O Si O Si O Si O O Si O O O Si O O O Si O Si Si Si Si Si O O O O O O O O O Si Si Si Si O Si O Si O O O Hf O O O O O O O Hf Hf O O O O O Hf Hf O O O O O O Hf Hf O O Hf O Hf O O Hf Hf O Hf Hf O O Hf O Hf O O Hf O O O O O O Hf O Hf O O Hf O O O Hf O Hf Hf O O Hf Hf O Dy Ge Dy O Dy O O O Dy O Dy O O O O O O Ge O O Dy", "tags": "111011001000011111000100110010101011101010011011010000000011000001111111212212121112222111212211112111111221122112221222212122221122111211222112111111111111111111111", "positions_angstrom": [[0.66, 5.71, 11.672], [10.176, 4.663, 9.392], [1.239, 0.685, 9.153], [2.556, 7.418, 8.608], [1.546, 10.233, 14.073], [6.342, 3.649, 15.466], [2.048, 0.667, 7.781], [3.734, 3.728, 5.848], [1.26, 9.642, 9.701], [0.396, 8.59, 7.564], [4.088, 7.032, 8.258], [5.14, 9.681, 6.729], [4.251, 5.845, 7.171], [2.962, 10.088, 14.832], [2.55, 9.053, 17.17], [5.968, 10.105, 12.305], [0.178, 7.304, 9.753], [0.274, 4.045, 14.71], [7.866, 5.01, 7.459], [4.957, 4.532, 6.532], [5.914, 10.472, 7.931], [8.187, 10.486, 9.266], [1.022, 4.642, 8.422], [4.654, 8.32, 7.468], [8.72, 2.026, 10.796], [6.326, 8.84, 10.023], [7.579, 8.41, 7.76], [7.849, 2.363, 8.198], [8.047, 2.447, 12.213], [9.134, 9.117, 5.687], [0.928, 1.155, 14.562], [1.551, 3.405, 7.51], [7.137, 4.277, 9.825], [1.189, 8.236, 8.912], [6.451, 2.139, 12.108], [10.12, 5.956, 10.407], [4.758, 7.897, 11.892], [7.139, 3.821, 8.278], [3.365, 5.749, 11.684], [9.204, 5.132, 5.316], [2.08, 4.863, 11.266], [6.347, 9.361, 5.654], [3.873, 10.435, 6.056], [2.135, 4.844, 9.603], [5.264, 9.236, 11.163], [7.524, 7.031, 5.572], [6.088, 5.696, 11.714], [10.306, 1.367, 8.861], [2.306, 0.413, 6.198], [2.075, 1.512, 10.265], [7.704, 5.474, 5.91], [7.001, 9.549, 8.754], [0.225, 5.644, 5.703], [2.143, 3.384, 5.968], [7.676, 8.526, 6.134], [5.615, 3.677, 7.749], [6.231, 4.824, 5.504], [2.024, 1.841, 5.464], [4.815, 6.571, 9.609], [4.024, 10.061, 10.53], [0.423, 7.21, 5.247], [0.58, 5.734, 7.297], [1.295, 9.807, 5.532], [1.266, 4.502, 5.139], [0.193, 8.676, 5.972], [4.739, 6.424, 11.234], [7.458, 5.069, 11.186], [8.746, 1.493, 9.282], [8.617, 6.203, 10.933], [5.559, 1.063, 12.906], [9.602, 4.776, 17.031], [3.738, 9.646, 16.224], [9.293, 7.344, 21.744], [9.995, 10.229, 17.334], [7.544, 10.097, 23.517], [5.796, 8.808, 23.137], [4.015, 0.88, 19.807], [2.298, 4.824, 21.554], [6.977, 8.779, 19.188], [4.047, 2.414, 23.576], [9.509, 7.541, 18.017], [7.002, 10.777, 17.551], [5.249, 5.349, 17.742], [9.3, 3.566, 23.142], [0.545, 0.98, 22.043], [5.801, 4.816, 21.557], [0.549, 2.414, 23.571], [4.438, 0.389, 17.085], [2.016, 0.889, 17.893], [7.672, 3.811, 19.21], [9.294, 8.809, 23.136], [8.14, 8.89, 17.494], [4.041, 10.098, 23.512], [7.545, 7.657, 23.564], [3.851, 3.535, 19.614], [4.87, 8.632, 15.828], [4.184, 6.102, 19.883], [7.014, 6.149, 19.764], [7.545, 6.225, 22.037], [8.011, 2.08, 18.408], [7.46, 0.97, 19.952], [2.76, 4.72, 15.235], [5.816, 10.437, 19.301], [2.006, 3.68, 17.874], [2.548, 9.81, 19.479], [4.042, 7.659, 23.563], [4.045, 4.854, 23.509], [2.422, 5.068, 19.415], [1.056, 4.902, 16.429], [0.541, 10.1, 23.508], [4.044, 6.227, 22.037], [5.981, 1.754, 16.205], [0.598, 5.702, 19.908], [7.549, 2.412, 23.578], [4.046, 0.98, 22.049], [0.547, 4.855, 23.505], [5.658, 7.265, 18.757], [5.799, 10.067, 21.559], [2.296, 7.347, 21.739], [5.8, 3.562, 23.144], [2.298, 2.094, 21.755], [1.291, 8.373, 19.385], [5.795, 7.341, 21.747], [6.867, 7.379, 17.056], [2.293, 10.07, 21.554], [9.298, 4.819, 21.554], [2.298, 3.566, 23.14], [5.798, 2.091, 21.762], [3.517, 2.234, 18.078], [8.139, 2.09, 16.293], [9.296, 2.095, 21.758], [7.547, 0.978, 22.05], [2.082, 6.227, 17.752], [4.401, 8.845, 19.212], [4.054, 2.708, 16.131], [2.294, 8.811, 23.133], [5.744, 2.463, 18.226], [5.727, 4.326, 19.5], [0.544, 6.229, 22.032], [7.55, 4.853, 23.512], [9.289, 10.07, 21.557], [0.964, 7.871, 17.543], [4.722, 4.787, 15.861], [0.546, 7.659, 23.559], [8.546, 4.167, 15.17], [0.334, 0.913, 18.378], [9.119, 5.528, 19.08], [0.764, 0.496, 19.977], [6.564, 7.661, 14.906], [0.69, 6.797, 15.734], [5.846, 0.906, 14.444], [9.96, 2.373, 18.414], [10.308, 7.031, 13.906], [5.29, 6.021, 14.56], [9.314, 0.502, 15.148], [1.852, 10.231, 12.455], [2.059, 3.518, 12.068], [8.441, 6.296, 14.373], [8.708, 1.894, 13.532], [3.987, 1.479, 12.593], [8.114, 4.086, 12.296], [2.952, 0.601, 11.456], [8.183, 9.195, 15.471], [0.328, 9.184, 14.246], [2.108, 2.99, 14.127]]}, "notes_on_the_results": {"known_limit": "Where our DFT code holds a lanthanide's 4f shell in the core, it uses pslibrary's PAW files with an added f projector. That projector was set by agreement with VASP, so a repeat in VASP isn't wholly independent. "}, "run_times": ["melt and quench of 2 cells with the learned potential PET-MAD, 64 runs (165 atoms): 2,456 to 5,057 s each on 4 vCPUs (AMD EPYC, Intel Xeon).", "r²SCAN relaxation in our DFT code, 128 runs (165 atoms): 150 to 1,393 s each on 16 vCPUs (AMD EPYC, Intel Xeon).", "HSE06 single point in our DFT code, 3 runs (165 atoms): 461 to 1,679 s each on 16 vCPUs (AMD EPYC, Intel Xeon)."]}